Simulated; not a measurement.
{"formula": "RbMgAlS3", "space_group": "Cmcm", "property": "orbital make-up of the electronic states", "method": {"name": "r²SCAN, with Löwdin's projections of the states", "program": "our DFT code", "known_error": "In our tests on 61 crystals, our DFT code and VASP agreed within 0.05 eV on a centre and 1 point on a share nine times in ten, but another choice of orbitals often changes a share by 10 to 60% of itself, and typically moves a centre by 0.1 eV, or by 0.3 for an early metal's d and 0.7 for a metal's p."}, "notes": ["Our DFT code projects the states on free atoms' orbitals, made orthogonal by Löwdin's method, and our own script averages over energy, so counts and shares are approximate.", "A shell's centre is the mean energy of the middle 80% of its filled states, over all its element's atoms, and its marks are the means around their 10% and 90% points. Its count includes its share of the bonds, so a formally empty shell has one too.", "Energies are from the valence-band top, and states are counted down to −17 eV. A shell may have gaps between its marks, so its centre is a mean and needn't be a level. Weight in a distant band can pull a mark far out, and the centre too.", "The shares of the highest filled and the lowest empty state are means over any states that are degenerate with them. Those within 0.3 eV can differ, since a flatter band nearby can outweigh that state.", "These states are calculated without spin–orbit coupling, which would split Rb 4p.", "The remaining notes are on the crystal's structure and ground state.", "The gap in r²SCAN is typically 20 to 30% too narrow, by our tests."], "caution": "Some of these results are doubtful; see the notes after them.", "values": {"filled_shells": {"Rb 4p": {"electrons_per_atom": 6.0, "centre_eV": -10.26, "lower_mark_eV": -10.6, "upper_mark_eV": -10.1}, "Al 3p": {"electrons_per_atom": 1.7, "centre_eV": null, "lower_mark_eV": null, "upper_mark_eV": -1.9}, "S 3p": {"electrons_per_atom": 5.1, "centre_eV": -1.82, "lower_mark_eV": -4.0, "upper_mark_eV": -0.4}}, "shares_within_0.3_eV_of_the_valence_band_top_percent": {"S 3p": 97, "Al 3p": 1, "the rest": 2}, "shares_within_0.3_eV_of_the_conduction_band_bottom_percent": {"Al 3p": 40, "S 3p": 5, "the rest": 55}, "shares_of_the_highest_filled_state_percent": {"S 3p": 98, "the rest": 2}, "shares_of_the_lowest_empty_state_percent": {"Al 3p": 57, "S 3p": 3, "the rest": 40}}, "structure": {"cell": {"a": 3.772, "b": 14.958, "c": 10.322}, "sites": [["Rb", "4c", 0, 0.2576, 0.25], ["Mg", "4a", 0, 0, 0], ["Al", "4c", 0, 0.5363, 0.25], ["S", "4c", 0, 0.9446, 0.25], ["S", "8f", 0, 0.389, 0.5661]], "relaxed_in": "r²SCAN", "starting_structure": "a calculated one from the Alexandria database"}, "ground_state": {"method": "r²SCAN", "program": "our DFT code", "energy_above_hull_meV_per_atom": 45, "magnetic_order": "none"}, "notes_on_the_results": {"notes": ["Part of Al 3p lies far down, among the s bands, which pull its lower mark down to −12.3 eV, and can pull its centre too, which comes out at −6.41 eV, so neither is given as a value.", "The highest energy at which Rb 4p holds most of the states is −10.05 eV, and the next band begins 4.45 eV above that.", "The rest of the states lies in shells that aren't named, such as most elements' outer s, or in no orbital, as between the atoms. At the conduction-band bottom it is so large that the named shells are a poor description. Most metals' empty p shells aren't projected on, so their neighbours' counts and shares take in part of that weight."]}, "run_times": {"this_property": ["Our DFT code, r²SCAN single point with density of states (12 atoms, 147 k-points, 1,350-point k-mesh for the density of states): 53 s on 16 vCPUs (Intel Xeon)."]}}